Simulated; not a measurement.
{"formula": "Y8NTe4Se3", "space_group": "R-3m", "property": "plasma frequency and Fermi velocity", "method": {"name": "r²SCAN+rVV10", "program": "The DFT code and BoltzTraP2 26.3.1", "known_error": "In our tests on 28 metals, its plasma frequencies missed the measured ones by 13% in the median and were mostly too high, most of all in the magnets Fe and FeSn, at 1.7 and 2.6 times the measured."}, "notes": ["BoltzTraP2 interpolated the bands from 417 irreducible k-points. The sums over the Fermi surface are at 300 K, without spin–orbit coupling. The plasma frequency is Drude's, unscreened. All electrons are taken to have one mean free path λ, which isn't calculated. Correlations that make electrons heavier are left out."], "structure": {"cell": {"a": 8.184, "c": 20.764}, "sites": [["Y", "6c", 0, 0, 0.2607], ["Y", "18h", 0.148, 0.852, 0.0663], ["N", "3a", 0, 0, 0], ["Te", "3b", 0, 0, 0.5], ["Te", "9d", 0.5, 0, 0.5], ["Se", "9e", 0.5, 0, 0]], "relaxed_in": "r²SCAN+rVV10", "starting_structure": "a calculated one from the Alexandria database"}, "values": {"plasma_frequency_eV": 2.22, "rms_fermi_velocity_1e5_m_per_s": 3.47, "resistivity_times_mean_free_path_1e-16_ohm_m2": 38.3, "lowest_plasma_frequency_eV": 1.35, "highest_plasma_frequency_eV": 2.54, "resistivity_times_mean_free_path_along_best_axis_1e-16_ohm_m2": 29.5, "resistivity_times_mean_free_path_along_worst_axis_1e-16_ohm_m2": 95.6}, "ground_state": {"method": "r²SCAN+rVV10", "program": "dft", "energy_above_hull_meV_per_atom": 85, "magnetic_order": "none"}, "notes_on_the_results": {"notes": ["The plasma frequency is 2.54 eV in the ab plane and 1.35 along c, with a root mean square of 2.22. On their own k-mesh, these sums have 0.39 states per eV and atom at the Fermi level.", "The resistivity times λ is 29.5 × 10⁻¹⁶ Ω m² in the ab plane and 95.6 along c, with a harmonic mean of 38.3."]}, "run_times": {"this_property": ["r²SCAN+rVV10 single point with band energies, 7 runs (16 atoms, 5×5×5 k-mesh): from 10 s (bands at 32 k-points) to 72 s (bands at 146 k-points) on 16 vCPUs, summing to 4.0 min.", "BoltzTraP2, band interpolation and Boltzmann transport, 4 runs (16 atoms): from 3 s (5 bands, 32 irreducible k-points) to 4 s (6 bands, 417 irreducible k-points) on 4 vCPUs (AMD EPYC), summing to 14 s.", "Together these used 64 vCPU-minutes."]}}